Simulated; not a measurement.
{"formula": "La5AuSe4", "space_group": "Immm", "property": "surface energy and work function", "of": {"face": "(0 0 1)", "terminations": ["LaSe, with LaSe at 2.17 Å, LaSe at 4.34 Å and LaAu at 6.53 Å beneath it as cut", "LaSe, with LaAu at 2.18 Å beneath it as cut"]}, "method": {"name": "r²SCAN+rVV10 on a slab", "program": "dft", "known_error": "In our r²SCAN tests, work functions were 0.2 eV too low on average and up to 0.7 (37 faces of 16 crystals), and five elements' mean surface energies within 21% of measurement; compounds' are untested."}, "notes": ["The surface stress is rough: in our test on one face of a metal, it went from 0.8 to 1.9 N/m with the mesh and the thickness.", "The cut breaks 15.2 La–Se (3.02 to 3.07 Å) bonds per nm², for the two new faces together.", "The slab's two sides differ, so its energy and stress are their means, and any pair of numbers is in the order of the terminations.", "The slab is bare and stoichiometric. A learned potential (PET-OMat) chose its cut and starting positions, from which r²SCAN+rVV10 relaxed it, with its middle held. A reconstruction may have been missed, and no other thickness was tried.", "The values leave out spin–orbit coupling."], "values": {"mean_surface_energy_J_per_m2": 1.08, "work_function_eV": [2.34, 2.72], "mean_tensile_surface_stress_averaged_over_directions_N_per_m": 0.8, "outer_atoms_move_out_from_slab_middle_A": [{"La": -0.23, "Se": 0.06}, {"Se": 0.01, "La": -0.07}]}, "structure": {"cell": {"a": 4.279, "b": 6.144, "c": 21.75}, "sites": [["La", "2a", 0, 0, 0], ["La", "4i", 0, 0, 0.199], ["La", "4i", 0, 0, 0.4002], ["Au", "2d", 0.5, 0, 0.5], ["Se", "4j", 0.5, 0, 0.1011], ["Se", "4j", 0.5, 0, 0.299]], "relaxed_in": "r²SCAN+rVV10", "starting_structure": "a calculated one from the Alexandria database", "slab": {"atoms": 10, "thickness_A": 10.9, "surface_cell": {"a": 4.28, "b": 6.14, "gamma": 90.0}}}, "ground_state": {"method": "r²SCAN+rVV10", "program": "dft", "energy_above_hull_meV_per_atom": 24, "magnetic_order": "none"}, "notes_on_the_results": {"notes": ["Another cut of this face gives 1.03 J/m², as the mean of its two sides.", "Another cut of this face gives 1.12 J/m², as the mean of its two sides.", "Another cut of this face gives 1.2 J/m²."]}, "run_times": {"this_property": ["The learned potential PET-OMat, first guess at the structure, which DFT may not use (10 atoms): 8 s on 4 vCPUs (AMD EPYC).", "The learned potential PET-OMat, screening and relaxations of candidate slabs, 3 runs (at most 112 atoms): from 25 s (1 face) to 3.8 min (14 faces) on 16 vCPUs, summing to 5.2 min.", "r²SCAN+rVV10 relaxation in a fixed cell, 7 runs (cell with vacuum): from 19 s (10 atoms, 54 k-points, 5 steps) to 2.1 min (60 atoms, 18 k-points, 5 steps) on 16 vCPUs, summing to 9.2 min.", "r²SCAN+rVV10 single point, 12 runs: from 28 s (10 atoms, 702 k-points) to 2.5 min (20 atoms, 378 k-points) on 16 vCPUs, summing to 12 min.", "Together these used 7.2 vCPU-hours.", "These runs were for 7 cuts of its faces together."]}}